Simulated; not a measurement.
{"material": "NbGa₃ on GaN(10-10)", "family": "contacts to nitride semiconductors", "design": {"semiconductor": "GaN", "face": "(10-10)", "contact": "NbGa3"}, "name": "NbGa₃ on GaN(10-10)", "semiconductor": "GaN", "semiconductor_face": "(10-10)", "contact": "NbGa3", "contact_structure": "relaxed from COD 8107412", "contact_space_group": "I4/mmm", "spin": "none, so any magnetic order is left out", "terminating_element": null, "segregated_element": null, "method": "Periodic cells of alternating semiconductor and contact, each with two interfaces and its own orientation of the contact, which takes the strain. The learned potential PET-MAD chose each cell's endings and arrangement. Our DFT code then relaxed all but the semiconductor's middle in r²SCAN (PAW, 480 eV). A barrier joins r²SCAN's Fermi level to the bulk's HSE06 band edges through the electrostatic potential in that middle, with spin–orbit coupling in the valence edge. It and the interface energy are means of the cell's two interfaces. The interface energy is against the bulk semiconductor and the strained contact, whose strain energy is the learned potential's, at the chemical potentials given, and against the pure element for any added atoms. A relaxation has settled once its forces are under 0.12 eV/Å and the next step promises under 0.03 eV, or once they are under 0.35 eV/Å and two steps have gained under 0.03 eV.", "check_against_measurements": {"summary": "This method failed its comparison with measurements on such contacts. Against published electron barriers of 13 contacts on GaN and AlN, it was 1.16 eV off (root mean square), though studies of n-type and p-type layers differ by more than that among themselves. Within one study, the difference between two contacts was 1.00 eV off, which is worse than the 0.42 eV of predicting none. AlGaN₂, BN, most compounds and interface energies are unchecked. That comparison came before the search was made to favour stoichiometric faces, and a rerun of most of its cases was still worse than predicting none. The calculated gaps of GaN and AlN are 3.15 and 5.61 eV, against a measured 3.43 (Liu et al., MRS Proceedings) and 6.02 (Physical Review B 82, 075208, 2010). So these values are this method's, and aren't known to be a real contact's.", "properties": {}}, "notes": ["with one cell, the barrier is that of the arrangement found, and another search could give a different one", "every interface is clean and at 0 K; the search lets the outer 3 to 4 Å of each crystal mix, which for a reactive metal can take up most or all of the contact, as that may be only 11 Å thick", "the search is short and can miss the lowest arrangement, and the barriers have no image lowering or band bending", "the k-mesh is shifted to leave out the zone's centre, so states at a band's very edge aren't sampled; a negative barrier means that the Fermi level lies in the band, and its size is rough", "VASP supplied the band edges' small steps from the k-mesh to the true extrema, and the spin–orbit shift"], "electron_barrier_eV": 0.71, "hole_barrier_eV": 2.44, "hse06_band_gap_eV": 3.15, "interface_energy_J_per_m2": 1.74, "values_are": "means over the cells", "cells_without_a_result": 0, "barrier_standard_error_eV": 0.27, "barrier_standard_error_is": "from the 0.27 eV by which such a contact's cells usually scatter", "chemical_potentials_against_the_elements_eV": {"Ga": -0.23, "N": -1.07, "Nb": -0.69}, "cells": [{"contact_face": "(110)", "contact_strains_percent": [6.3, -0.1], "area_angstrom2": 49.7, "formula": "Ga84N48Nb10", "electron_barrier_eV": 0.71, "hole_barrier_eV": 2.44, "interface_energy_J_per_m2": 1.74, "k_mesh": [6, 4, 1], "largest_force_eV_per_angstrom": 0.084, "relaxation_settled": true, "thickest_mixed_layer_angstrom": 0.0, "contact_atoms": 44, "contact_atoms_over_3.6_angstrom_from_the_semiconductors": 28, "structure_from_the_learned_potential": {"lattice_angstrom": [[0.0, 5.194, 0.0], [-9.565, 0.0, 0.0], [1.593, 0.004, 38.066]], "species": ["Ga", "Ga", "Ga", "Ga", "Nb", "Ga", "Ga", "Nb", "Ga", "Ga", "Ga", "Ga", "Ga", "Ga", "Ga", "N", "N", "Ga", "N", "N", "N", "Ga", "Ga", "N", "Ga", "Ga", "Ga", "N", "N", "Ga", "N", "N", "N", "N", "Ga", "Ga", "Ga", "Ga", "N", "Ga", "N", "Ga", "N", "Ga", "N", "Ga", "N", "Ga", "N", "Ga", "N", "Ga", "N", "Ga", "N", "Ga", "N", "Ga", "N", "Ga", "N", "Ga", "N", "Ga", "N", "Ga", "N", "Ga", "N", "Ga", "N", "Ga", "N", "Ga", "N", "Ga", "N", "Ga", "N", "Ga", "N", "Ga", "N", "Ga", "N", "Ga", "Ga", "Ga", "N", "N", "N", "N", "Ga", "N", "N", "Ga", "Ga", "Ga", "N", "Ga", "Ga", "N", "N", "N", "Ga", "N", "N", "Ga", "Ga", "Ga", "Ga", "Ga", "Ga", "Ga", "Nb", "Ga", "Ga", "Nb", "Ga", "Ga", "Ga", "Ga", "Ga", "Ga", "Nb", "Nb", "Ga", "Ga", "Ga", "Ga", "Ga", "Ga", "Nb", "Nb", "Ga", "Ga", "Ga", "Ga", "Ga", "Ga", "Nb", "Nb"], "cartesian_positions_angstrom": [[-8.822, 4.644, -15.114], [-6.463, 0.746, -15.078], [-4.082, 1.938, -14.949], [-1.741, 3.307, -14.935], [-6.494, 3.339, -13.932], [-9.067, 2.175, -13.724], [-3.952, 4.38, -13.44], [-1.717, 0.651, -13.593], [-6.26, 0.454, -12.486], [-8.988, 4.957, -12.496], [-1.829, 2.868, -12.047], [-4.754, 2.442, -11.918], [-7.631, 2.752, -11.73], [-1.594, 5.236, -10.304], [-4.817, 5.195, -10.139], [-1.6, 3.277, -10.151], [-4.783, 3.223, -10.114], [-7.976, 5.204, -10.068], [-7.931, 3.22, -9.946], [-3.182, 0.64, -9.284], [-0.048, 0.645, -9.233], [-3.171, 2.599, -9.213], [-0.04, 2.592, -9.199], [-6.378, 0.616, -9.134], [-6.324, 2.565, -9.086], [-3.182, 5.187, -7.396], [-0.02, 5.188, -7.367], [-3.185, 3.229, -7.38], [-0.011, 3.232, -7.368], [-6.375, 5.176, -7.296], [-6.361, 3.23, -7.294], [-1.607, 0.64, -6.458], [-4.761, 0.634, -6.446], [-7.991, 0.632, -6.444], [-1.597, 2.597, -6.435], [-7.986, 2.59, -6.426], [-4.757, 2.589, -6.412], [-4.776, -0.001, -4.591], [-4.777, 3.238, -4.594], [-1.596, 0.002, -4.601], [-1.596, 3.238, -4.607], [-7.976, -0.001, -4.59], [-7.974, 3.237, -4.601], [-6.377, 2.599, -3.682], [-6.377, 0.642, -3.682], [-3.188, 2.599, -3.682], [-3.188, 0.642, -3.682], [0.0, 2.599, -3.682], [0.0, 0.642, -3.682], [-3.188, 0.002, -1.841], [-3.188, 3.239, -1.841], [0.0, 0.002, -1.841], [0.0, 3.239, -1.841], [-6.377, 0.002, -1.841], [-6.377, 3.239, -1.841], [-4.783, 2.599, -0.92], [-4.783, 0.642, -0.92], [-1.594, 2.599, -0.92], [-1.594, 0.642, -0.92], [-7.971, 2.599, -0.92], [-7.971, 0.642, -0.92], [-1.594, 0.002, 0.92], [-1.594, 3.239, 0.92], [-7.971, 0.002, 0.92], [-7.971, 3.239, 0.92], [-4.783, 0.002, 0.92], [-4.783, 3.239, 0.92], [-3.188, 2.599, 1.841], [-3.188, 0.642, 1.841], [0.0, 2.599, 1.841], [0.0, 0.642, 1.841], [-6.377, 2.599, 1.841], [-6.377, 0.642, 1.841], [0.0, 0.002, 3.682], [0.0, 3.239, 3.682], [-6.377, 0.002, 3.682], [-6.377, 3.239, 3.682], [-3.188, 0.002, 3.682], [-3.188, 3.239, 3.682], [-1.599, 2.598, 4.591], [-1.598, 0.642, 4.6], [-7.964, 2.599, 4.592], [-7.966, 0.644, 4.594], [-4.785, 2.601, 4.602], [-4.784, 0.643, 4.607], [-7.945, 5.192, 6.412], [-1.608, 5.193, 6.426], [-4.786, 5.2, 6.435], [-1.613, 3.236, 6.443], [-7.948, 3.238, 6.446], [-4.795, 3.244, 6.458], [-9.549, 0.641, 7.294], [0.003, 2.588, 7.297], [-3.2, 0.644, 7.366], [-6.373, 0.64, 7.38], [-3.208, 2.601, 7.366], [-6.369, 2.599, 7.397], [-9.51, 5.174, 9.086], [0.0, 3.225, 9.133], [-3.227, 5.201, 9.197], [-6.36, 5.208, 9.213], [-3.234, 3.255, 9.23], [-6.369, 3.248, 9.286], [-1.553, 0.637, 9.944], [-1.596, 2.622, 10.069], [-7.971, 0.641, 10.115], [-4.787, 0.693, 10.152], [-8.007, 2.614, 10.146], [-4.779, 2.653, 10.306], [-1.259, 0.174, 11.727], [-7.94, 5.042, 11.916], [-5.008, 0.262, 12.039], [-2.62, 2.368, 12.493], [-9.458, 3.068, 12.491], [-4.909, 3.262, 13.603], [-7.136, 1.781, 13.441], [-2.686, 4.776, 13.72], [-0.115, 0.747, 13.934], [-4.925, 0.716, 14.929], [-7.27, 4.543, 14.95], [-0.084, 3.347, 15.079], [-2.441, 2.051, 15.113], [-0.049, 0.701, 16.527], [-4.848, 3.306, 16.274], [-7.242, 2.002, 16.306], [-2.456, 4.626, 16.437], [-7.226, 4.595, 17.606], [-2.488, 2.022, 17.746], [-0.085, 3.314, 17.783], [-4.856, 0.711, 17.634], [-2.478, 4.604, 19.1], [-7.26, 2.003, 18.967], [-0.096, 0.719, 19.133], [-4.879, 3.316, 18.937], [-0.076, 3.305, 20.429], [-4.869, 0.716, 20.281], [-2.445, 2.0, 20.458], [-7.27, 4.618, 20.318], [-4.832, 3.298, 21.54], [-0.065, 0.706, 21.798], [-2.461, 4.596, 21.761], [-7.238, 2.03, 21.631]]}, "structure_relaxed_in_r2scan": {"lattice_angstrom": [[0.0, 5.194, 0.0], [-9.565, 0.0, 0.0], [1.566, 0.012, 38.096]], "species": ["Ga", "Ga", "Ga", "Ga", "Nb", "Ga", "Ga", "Nb", "Ga", "Ga", "Ga", "Ga", "Ga", "Ga", "Ga", "N", "N", "Ga", "N", "N", "N", "Ga", "Ga", "N", "Ga", "Ga", "Ga", "N", "N", "Ga", "N", "N", "N", "N", "Ga", "Ga", "Ga", "Ga", "N", "Ga", "N", "Ga", "N", "Ga", "N", "Ga", "N", "Ga", "N", "Ga", "N", "Ga", "N", "Ga", "N", "Ga", "N", "Ga", "N", "Ga", "N", "Ga", "N", "Ga", "N", "Ga", "N", "Ga", "N", "Ga", "N", "Ga", "N", "Ga", "N", "Ga", "N", "Ga", "N", "Ga", "N", "Ga", "N", "Ga", "N", "Ga", "Ga", "Ga", "N", "N", "N", "N", "Ga", "N", "N", "Ga", "Ga", "Ga", "N", "Ga", "Ga", "N", "N", "N", "Ga", "N", "N", "Ga", "Ga", "Ga", "Ga", "Ga", "Ga", "Ga", "Nb", "Ga", "Ga", "Nb", "Ga", "Ga", "Ga", "Ga", "Ga", "Ga", "Nb", "Nb", "Ga", "Ga", "Ga", "Ga", "Ga", "Ga", "Nb", "Nb", "Ga", "Ga", "Ga", "Ga", "Ga", "Ga", "Nb", "Nb"], "cartesian_positions_angstrom": [[-8.799, 4.618, -15.064], [-6.418, 0.68, -15.066], [-4.053, 1.941, -14.999], [-1.697, 3.297, -14.909], [-6.378, 3.265, -13.94], [-8.928, 2.121, -13.725], [-3.924, 4.462, -13.506], [-1.652, 0.708, -13.706], [-6.297, 0.406, -12.459], [-9.166, 5.003, -12.357], [-1.801, 2.754, -12.051], [-4.774, 2.447, -11.932], [-7.617, 3.008, -11.748], [-1.611, 5.227, -10.287], [-4.859, 5.219, -10.2], [-1.599, 3.27, -10.158], [-4.775, 3.238, -10.114], [-7.995, 5.223, -10.063], [-7.92, 3.231, -9.91], [-3.209, 0.643, -9.296], [-0.066, 0.658, -9.207], [-3.175, 2.604, -9.221], [-0.036, 2.602, -9.198], [-6.392, 0.634, -9.122], [-6.316, 2.574, -9.089], [-3.193, 5.193, -7.415], [-0.028, 5.193, -7.362], [-3.186, 3.236, -7.378], [-0.015, 3.24, -7.356], [-6.38, 5.183, -7.305], [-6.357, 3.237, -7.285], [-1.619, 0.642, -6.454], [-4.764, 0.638, -6.442], [-7.996, 0.638, -6.434], [-1.602, 2.598, -6.439], [-7.985, 2.594, -6.43], [-4.757, 2.592, -6.414], [-4.776, 0.0, -4.596], [-4.776, 3.24, -4.588], [-1.599, 0.002, -4.605], [-1.596, 3.239, -4.603], [-7.977, -0.001, -4.593], [-7.974, 3.238, -4.597], [-6.377, 2.599, -3.682], [-6.377, 0.642, -3.682], [-3.188, 2.599, -3.682], [-3.188, 0.642, -3.682], [0.0, 2.599, -3.682], [0.0, 0.642, -3.682], [-3.188, 0.002, -1.841], [-3.188, 3.239, -1.841], [0.0, 0.002, -1.841], [0.0, 3.239, -1.841], [-6.377, 0.002, -1.841], [-6.377, 3.239, -1.841], [-4.783, 2.599, -0.92], [-4.783, 0.642, -0.92], [-1.594, 2.599, -0.92], [-1.594, 0.642, -0.92], [-7.971, 2.599, -0.92], [-7.971, 0.642, -0.92], [-1.594, 0.002, 0.92], [-1.594, 3.239, 0.92], [-7.971, 0.002, 0.92], [-7.971, 3.239, 0.92], [-4.783, 0.002, 0.92], [-4.783, 3.239, 0.92], [-3.188, 2.599, 1.841], [-3.188, 0.642, 1.841], [0.0, 2.599, 1.841], [0.0, 0.642, 1.841], [-6.377, 2.599, 1.841], [-6.377, 0.642, 1.841], [0.0, 0.002, 3.682], [0.0, 3.239, 3.682], [-6.377, 0.002, 3.682], [-6.377, 3.239, 3.682], [-3.188, 0.002, 3.682], [-3.188, 3.239, 3.682], [-1.6, 2.597, 4.593], [-1.597, 0.643, 4.596], [-7.964, 2.598, 4.597], [-7.965, 0.644, 4.588], [-4.788, 2.6, 4.605], [-4.784, 0.643, 4.602], [-7.946, 5.192, 6.413], [-1.608, 5.194, 6.43], [-4.791, 5.199, 6.438], [-1.62, 3.239, 6.433], [-7.953, 3.239, 6.441], [-4.808, 3.243, 6.453], [-9.546, 0.644, 7.284], [-0.004, 2.591, 7.304], [-3.204, 0.648, 7.354], [-6.375, 0.643, 7.377], [-3.218, 2.6, 7.36], [-6.382, 2.601, 7.414], [-9.506, 5.177, 9.089], [-0.016, 3.238, 9.121], [-3.227, 5.205, 9.196], [-6.365, 5.207, 9.22], [-3.256, 3.262, 9.204], [-6.4, 3.246, 9.294], [-1.546, 0.641, 9.906], [-1.62, 2.633, 10.061], [-7.966, 0.648, 10.113], [-4.79, 0.68, 10.156], [-8.049, 2.628, 10.198], [-4.801, 2.638, 10.285], [-1.249, 0.422, 11.745], [-7.967, 5.05, 11.931], [-4.992, 0.169, 12.048], [-2.8, 2.411, 12.354], [-9.493, 3.014, 12.454], [-4.851, 3.316, 13.701], [-7.122, 1.876, 13.502], [-2.558, 4.723, 13.718], [-0.011, 0.68, 13.936], [-4.895, 0.71, 14.904], [-7.252, 4.55, 14.992], [-0.053, 3.288, 15.061], [-2.433, 2.031, 15.058], [-0.034, 0.7, 16.509], [-4.832, 3.302, 16.348], [-7.207, 2.006, 16.356], [-2.44, 4.607, 16.402], [-7.214, 4.593, 17.661], [-2.463, 2.014, 17.712], [-0.052, 3.303, 17.771], [-4.834, 0.699, 17.655], [-2.449, 4.595, 19.069], [-7.231, 1.998, 19.02], [-0.063, 0.703, 19.105], [-4.844, 3.3, 18.984], [-0.056, 3.296, 20.435], [-4.838, 0.706, 20.319], [-2.437, 1.998, 20.428], [-7.251, 4.611, 20.377], [-4.828, 3.3, 21.581], [-0.061, 0.707, 21.742], [-2.435, 4.604, 21.734], [-7.233, 2.01, 21.687]]}}], "notes_on_the_results": {"known_limit": "This design's search didn't favour stoichiometric faces.", "notes": ["the chemical potentials given are in the middle of the range that the two crystals allow; the search could add or remove atoms at those, as if from a reservoir, and the interface energy includes what that gained; had the two crystals been their only source, with pure elements left over, the same cells would give about 2.0 J/m², or less if those elements reacted in turn"]}, "run_times": ["structure search with the learned potential PET-MAD, 2 runs (142 to 144 atoms): 491 to 533 s each on 16 vCPUs (AMD EPYC).", "r²SCAN relaxation in our DFT code (142 atoms): 189 s on 16 vCPUs (AMD EPYC).", "r²SCAN single point in our DFT code (142 atoms): 797 s on 16 vCPUs (AMD EPYC)."]}